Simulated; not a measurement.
{"formula": "RbBaNbS4", "space_group": "P2_1/m", "property": "refractive index and optical absorption", "method": {"name": "r²SCAN+rVV10 by independent particles, moved to HSE06's gap, without excitons, local fields, phonons or spin–orbit coupling", "program": "dft", "known_error": "In our tests on 54 crystals with direct gaps over 1.2 eV, it missed the refractive index measured below the gap by 3% on average, while Abbe numbers were about a quarter too high, and absorption near the edge was often only half the measured."}, "notes": ["The onsets share the error of HSE06's gap. In our tests on 150 semiconductors to which it gave 1 to 4 eV, HSE06 missed the measured gap by 0.3 eV on average, and was up to about 1 eV too narrow in ionic ones.", "The remaining notes are on the crystal's structure and ground state.", "The gap in r²SCAN+rVV10 is typically 20 to 30% too narrow, by our tests."], "caution": "The crystal's structure or ground state is in some doubt; see the notes after the results.", "structure": {"cell": {"a": 7.173, "b": 6.92, "c": 9.107, "beta": 108.1}, "sites": [["Rb", "2e", 0.2034, 0.25, 0.4271], ["Ba", "2e", 0.2694, 0.25, 0.9507], ["Nb", "2e", 0.7007, 0.25, 0.7973], ["S", "2e", 0.8776, 0.25, 0.0535], ["S", "2e", 0.9032, 0.25, 0.6486], ["S", "4f", 0.5041, 0.008, 0.2489]], "relaxed_in": "r²SCAN+rVV10", "starting_structure": "a calculated one from the Alexandria database"}, "values": {"refractive_index_at_long_wavelengths": 2.18, "electronic_permittivity": 4.77, "refractive_index_at_589_nm": 2.32, "refractive_index_at_589_nm_by_polarisation": {"nearly perpendicular to the ab plane": 2.26, "along b": 2.33, "at 3° from a": 2.36}, "birefringence_at_long_wavelengths": 0.075, "birefringence_at_589_nm": 0.092, "abbe_number": 11, "onset_of_direct_absorption_at_1_per_μm_eV": 3.44, "onset_above_band_gap_eV": 0.27, "onset_of_direct_absorption_at_10_per_μm_eV": 3.58, "direct_absorption_at_589_nm_per_μm": 0, "efficiency_of_an_ideal_solar_cell_0.5_μm_thick_by_direct_absorption_percent": 1.5}, "ground_state": {"method": "r²SCAN+rVV10", "program": "dft", "energy_above_hull_meV_per_atom": 23, "magnetic_order": "none"}, "notes_on_the_results": {"notes": ["Every transition is moved up by 0.61 eV, which makes the least direct gap 3.18 eV, as in HSE06. That is also its band gap, to within 0.02 eV.", "The transition across r²SCAN+rVV10's least direct gap, at Γ, is forbidden or nearly so: its Kane energy 2|p|²/m is under 0.01 eV. The first transition at that point whose mean Kane energy is 1 eV or more lies 0.46 eV higher.", "Some polarisation reaches 1 per μm at 3.41 eV, and at 3.58 eV all of them do, a spread of 0.16 eV. The first polarisation lies along b and the last at 36° from a, 90° apart.", "Up to 10 eV, the mean ε₂, smoothed by 0.1 eV, has peaks of 5.9 at 4.1 eV, 6.2 at 5.0 eV, 5.6 at 6.5 eV and 4.0 at 8.8 eV.", "Sunlight (AM1.5G) offers 1.1 mA/cm² above the band gap of 3.17 eV, of which a film 500 nm thick on a mirror, with no reflection at its front, absorbs 0.6. With only the radiative loss of a perfect absorber with that gap, a film's efficiency would be 1.5%.", "The remaining notes are on the crystal's structure and ground state.", "The crystal lies 23 meV per atom above another structure of this formula, one built by analogy with a form of RbBaTaS₄, in space group Pnma."]}, "run_times": {"this_property": ["HSE06 single point with band energies (14 atoms, 24 k-points, bands at 5 k-points): 21 s on 16 vCPUs (AMD EPYC).", "r²SCAN+rVV10 single point with independent-particle optics (14 atoms, 36 k-points, 18-point k-mesh for the optics, 152 bands, k·p interpolation between the k-points): 48 s on 4 vCPUs (AMD EPYC).", "r²SCAN+rVV10 single point with independent-particle optics (14 atoms, 36 k-points, 1 k-point for the optics, 52 empty bands): 37 s on 4 vCPUs (AMD EPYC).", "Together these used 11 vCPU-minutes."]}}